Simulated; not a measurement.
{"formula": "BaSnO3", "space_group": "Pm-3m", "property": "Bader charges", "method": {"name": "r²SCAN, with Bader's analysis of the density", "program": "our DFT code", "known_error": "In our tests on over 100 crystals, our DFT code's and VASP's mean charges of an element differed by 0.01 e in the median, and by about 0.3 e at most, in perchlorates, where our DFT code's match a calculation with all the electrons."}, "notes": ["A Bader charge is not an oxidation state: in a salt it's usually smaller, and in an alloy it also counts how the atoms share the space.", "Our own script averages the atoms' charges, and gives any maximum of the density on a bond between two like atoms of a non-metal or metalloid to those atoms.", "The values leave out spin–orbit coupling.", "The remaining notes are on the crystal's structure and ground state.", "The gap of an oxide of Zn, Cd, In or tetravalent Sn in r²SCAN is often half the real one."], "structure": {"cell": {"a": 4.131}, "sites": [["Ba", "1a", 0, 0, 0], ["Sn", "1b", 0.5, 0.5, 0.5], ["O", "3c", 0, 0.5, 0.5]], "relaxed_in": "r²SCAN", "starting_structure": "a calculated one from the Open Quantum Materials Database"}, "values": {"mean_charges_e": {"Ba": 1.58, "Sn": 2.59, "O": -1.39}, "mean_basin_volumes_Å3": {"Ba": 21.6, "Sn": 9.5, "O": 13.1}}, "ground_state": {"method": "r²SCAN", "program": "our DFT code", "energy_above_hull_meV_per_atom": 0, "magnetic_order": "none"}, "notes_on_the_results": {"notes": ["The remaining notes are on the crystal's structure and ground state.", "The crystal's relaxation began in space group I4/mcm with 10 atoms in the primitive cell, and ended within 0.03 Å of the higher symmetry of space group Pm-3m."]}, "run_times": {"this_property": ["Our DFT code, r²SCAN single point with Bader charges (5 atoms, 9×9×9 k-mesh): 4 s on 4 vCPUs (AMD EPYC)."]}}